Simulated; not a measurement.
{"formula": "Bi2WO6", "space_group": "Pca2_1", "property": "relaxed structure and ground state", "method": {"name": "r²SCAN+rVV10", "program": "dft", "spin_orbit_shift_from": {"band gap": "r²SCAN+rVV10+SOC", "formation energy": "r²SCAN+rVV10+SOC"}, "in_general": "The crystal is relaxed with density functional theory in a plane-wave PAW code, using r²SCAN+rVV10, with spin. That is r²SCAN, a meta-GGA functional, with the nonlocal rVV10 term for dispersion forces. DFT starts from a learned potential's guess (PET-MAD or PET-OMat) where that lies near the starting structure, and from the starting structure too where the guess goes far. A few collinear magnetic orders are tried wherever a moment survives, and the relaxation keeps the starting symmetry unless such an order lowers it. All this is at 0 K, for perfectly ordered crystals, without zero-point energy, spin–orbit coupling or a Hubbard U."}, "structure": {"cell": {"a": 5.429, "b": 16.399, "c": 5.428}, "sites": [["Bi", "4a", 0.0178, 0.0776, 0], ["Bi", "4a", 0.0205, 0.5777, 0.4921], ["W", "4a", -0.0062, 0.7502, 0.0132], ["O", "4a", 0.0559, 0.14, 0.5918], ["O", "4a", 0.0652, 0.6408, 0.077], ["O", "4a", 0.1993, 0.7661, 0.759], ["O", "4a", 0.2099, 0.2657, 0.8478], ["O", "4a", 0.2412, 0.9993, 0.2799], ["O", "4a", 0.2403, 0.4995, 0.7699]], "relaxed_in": "r²SCAN+rVV10", "starting_structure": "a measured one from the Crystallography Open Database", "before_relaxation": {"space_group": "Pca2_1", "cell": {"a": 5.434, "b": 16.432, "c": 5.456}, "sites": [["Bi", "4a", 0.0141, 0.0747, 0], ["Bi", "4a", 0.0261, 0.5803, 0.488], ["W", "4a", 0.0016, 0.7512, 0.015], ["O", "4a", 0.045, 0.1388, 0.595], ["O", "4a", 0.071, 0.6435, 0.078], ["O", "4a", 0.205, 0.7651, 0.771], ["O", "4a", 0.212, 0.265, 0.848], ["O", "4a", 0.238, 0.999, 0.282], ["O", "4a", 0.241, 0.5032, 0.773]]}}, "values": {"volume_Å3_per_atom": 13.42, "density_g_per_cm3": 9.59, "formation_energy_eV_per_atom": -1.902, "cohesive_energy_eV_per_atom": 5.3, "band_gap_eV": 2.5, "least_direct_gap_eV": 2.5, "formation_energy_with_spin_orbit_eV_per_atom": -1.792, "band_gap_with_spin_orbit_eV": 2.43, "magnetic_order": "none"}, "measured": ["Measured at 296 K: a = 5.434 Å, b = 16.432 Å and c = 5.456 Å (Okudera et al., Acta Crystallographica B, 2018; COD 2108252). The relaxed volume is 0.8% smaller. In the measured cell, the relaxed fractional coordinates put every atom within 0.07 Å of its measured place."], "notes_on_the_results": {"notes": ["Relaxed Bi₂WO₆: space group Pca2_1, 36 atoms in the primitive cell, 13.42 Å³ per atom, 9.59 g/cm³", "Neighbours: Bi1 has 6 O at 2.19 to 2.58 Å. Bi2 has 7 O (6 at 2.19 to 2.52 and 1 at 2.96 Å) [2 more O at 3.35 to 3.38 Å]. W has 6 O (4 at 1.79 to 1.87 and 2 at 2.14 to 2.15 Å) [WO₆ octahedron, uneven bonds, angles 80 to 100°]. O1 and O2 have 1 W at 1.87 Å and 2 Bi at 2.45 to 2.58 Å. O3 has 2 W at 1.79 and 2.15 Å (160° apart). O4 has 2 W at 1.80 and 2.14 Å (148° apart) and 1 Bi at 2.96 Å. O5 and O6 have 4 Bi at 2.19 to 2.49 Å. The shortest Bi–Bi distance is 3.68 Å, W–W 3.79 Å and Bi–W 3.83 Å.", "DFT ends in this structure both from the starting structure and from a learned potential's guess.", "Formation energy: −1.902 eV per atom, from rhombohedral Bi (space group R-3m), bcc W (space group Im-3m) and O₂ molecules.", "Magnetism: no moments survive from a start with parallel spins.", "Band gap (r²SCAN+rVV10): 2.50 eV, direct, at a point near k = (0.1, 0, 0). Here k is in the reciprocal axes of the conventional cell.", "Band gap in r²SCAN+rVV10, with spin–orbit coupling: 2.43 eV, against 2.50 eV without it. With it the gap is direct, or nearly so.", "In r²SCAN+rVV10 the coupling raises the formation energy by 0.110 eV per atom, to −1.792."]}, "run_times": {"this_calculation": ["The learned potential PET-MAD, first guess at the structure, which DFT may not use (36 atoms): 10 s on 4 vCPUs (AMD EPYC).", "r²SCAN+rVV10 single point, 3 runs (36 atoms): from 24 s to 40 s (both of those: 18 k-points, spin-polarised) on 16 vCPUs, summing to 92 s.", "r²SCAN+rVV10 single point (36 atoms, 12 k-points): 25 s on 4 vCPUs (AMD EPYC).", "r²SCAN+rVV10 relaxation, 2 runs (36 atoms): 14 s (12 k-points, 7 steps) and 36 s (18 k-points, 8 steps) on 16 vCPUs (AMD EPYC).", "r²SCAN+rVV10 single point with band energies, 3 runs (36 atoms, 18 k-points): from 12 s (bands at 7 k-points) to 28 s (bands at 47 k-points) on 16 vCPUs, summing to 65 s.", "r²SCAN+rVV10+SOC single point with band energies (36 atoms, 12 k-points, bands at 16 k-points): 54 s on 16 vCPUs (AMD EPYC).", "Together these used 72 vCPU-minutes."]}}